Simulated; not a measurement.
{"formula": "Ca3MgPt3", "space_group": "Cmcm", "property": "plasma frequency and Fermi velocity", "method": {"name": "r²SCAN", "program": "The DFT code and BoltzTraP2 26.3.1", "known_error": "In our tests on 28 metals, its plasma frequencies missed the measured ones by 13% in the median and were mostly too high, most of all in the magnets Fe and FeSn, at 1.7 and 2.6 times the measured."}, "notes": ["BoltzTraP2 interpolated the bands from 2134 irreducible k-points. The sums over the Fermi surface are at 300 K, without spin–orbit coupling. The plasma frequency is Drude's, unscreened. All electrons are taken to have one mean free path λ, which isn't calculated. Correlations that make electrons heavier are left out."], "structure": {"cell": {"a": 4.284, "b": 10.453, "c": 14.023}, "sites": [["Ca", "4c", 0, 0.0131, 0.25], ["Ca", "8f", 0, 0.2943, 0.1073], ["Mg", "4a", 0, 0, 0], ["Pt", "4c", 0, 0.7189, 0.25], ["Pt", "8f", 0, 0.4146, 0.5878]], "relaxed_in": "r²SCAN", "starting_structure": "a calculated one from the Alexandria database"}, "values": {"plasma_frequency_eV": 3.59, "rms_fermi_velocity_1e5_m_per_s": 5.61, "resistivity_times_mean_free_path_1e-16_ohm_m2": 22.3, "lowest_plasma_frequency_eV": 3.36, "highest_plasma_frequency_eV": 3.78, "resistivity_times_mean_free_path_along_best_axis_1e-16_ohm_m2": 19.7, "resistivity_times_mean_free_path_along_worst_axis_1e-16_ohm_m2": 24.8}, "ground_state": {"method": "r²SCAN", "program": "dft", "energy_above_hull_meV_per_atom": 0, "magnetic_order": "none"}, "notes_on_the_results": {"notes": ["The plasma frequency is 3.78 eV along c, 3.60 along a and 3.36 along b, with a root mean square of 3.59. On their own k-mesh, these sums have 0.35 states per eV and atom at the Fermi level.", "The resistivity times λ is 19.7 × 10⁻¹⁶ Ω m² along c, 23.0 along a and 24.8 along b, with a harmonic mean of 22.3."]}, "run_times": {"this_property": ["r²SCAN single point with band energies, 11 runs (14 atoms, 160 k-points): from 13 s (bands at 60 k-points) to 55 s (bands at 836 k-points) on 16 vCPUs (AMD EPYC), summing to 6.2 min.", "BoltzTraP2, band interpolation and Boltzmann transport, 5 runs (14 atoms, 8 bands): from 3 s (60 irreducible k-points) to 23 s (2,134 irreducible k-points) on 4 vCPUs (Intel Xeon), summing to 41 s.", "Together these used 1.7 vCPU-hours."]}}